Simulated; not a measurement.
{"formula": "La(SeO4)F", "space_group": "C2/m", "property": "band gap", "method": {"name": "HSE06, without phonons or spin–orbit coupling, but for the values that name the coupling", "program": "dft"}, "values": {"band_gap_eV": 6.42, "gap_type": "direct", "valence_top_at": "Γ", "conduction_bottom_at": "Γ", "least_direct_gap_eV": 6.42, "band_gap_with_spin_orbit_eV": 6.43}, "structure": {"cell": {"a": 9.522, "b": 7.518, "c": 6.933, "beta": 105.54}, "sites": [["La", "4i", 0.2081, 0, 0.1304], ["Se", "4i", 0.3503, 0, 0.726], ["O", "4i", 0.2475, 0, 0.4979], ["O", "4i", 0.4774, 0, 0.2639], ["O", "8j", 0.1898, 0.3291, 0.1462], ["F", "4i", 0.0257, 0, 0.827]], "relaxed_in": "r²SCAN", "starting_structure": "a calculated one from the Alexandria database"}, "ground_state": {"method": "r²SCAN", "program": "dft", "energy_above_hull_meV_per_atom": 17, "band_gap_eV": 5.03, "magnetic_order": "none"}, "notes_on_the_results": {"notes": ["The gap with spin–orbit coupling is HSE06's, plus the 0.01 eV that the coupling adds to the gap in r²SCAN on this structure."], "on_the_method": {"known_error": "In our tests on 19 crystals other than halides to which it gave over 6 eV, HSE06 missed the measured gap, mostly an edge of absorption, by 0.65 eV on average, and was usually too narrow."}}, "run_times": {"this_property": ["HSE06 single point with band energies (14 atoms, 3×3×3 k-mesh, bands at 7 k-points): 18 s on 16 vCPUs (AMD EPYC).", "r²SCAN+SOC single point with band energies (14 atoms, 45 k-points, with a search for the band edges over many further k-points): 14 s on 16 vCPUs (AMD EPYC).", "Together these used 8.5 vCPU-minutes.", "Of these, the runs added for a study of the band edges with spin–orbit coupling (methods run: r²SCAN+SOC) used 3.7 vCPU-minutes.", "A calculation may also rest on runs that weren't added for it."]}}